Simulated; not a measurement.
{"formula": "Pt9Ga2Sn", "space_group": "P4/mmm", "property": "Bader charges", "method": {"name": "r²SCAN, with Bader's analysis of the density", "program": "our DFT code", "known_error": "In our tests on over 100 crystals, our DFT code's and VASP's mean charges of an element differed by 0.01 e in the median, and by about 0.3 e at most, in perchlorates, where our DFT code's match a calculation with all the electrons."}, "notes": ["Sites are numbered by element in the order of the structure's list, and are given only where an element's atoms differ by 0.05 e or more.", "A Bader charge is not an oxidation state: in a salt it's usually smaller, and in an alloy it also counts how the atoms share the space.", "Our own script averages the atoms' charges, and gives any maximum of the density on a bond between two like atoms of a non-metal or metalloid to those atoms.", "Electrons between the atoms, as in an electride, count as an atom's unless the density has a maximum there.", "The values leave out spin–orbit coupling."], "values": {"mean_charges_e": {"Pt": -0.36, "Ga": 0.99, "Sn": 1.24}, "charges_of_unlike_sites_e": {"Pt1": -0.47, "Pt2": -0.34, "Pt3": -0.3, "Pt4": -0.37}, "mean_basin_volumes_Å3": {"Pt": 16.7, "Ga": 10.3, "Sn": 13.3}}, "structure": {"cell": {"a": 3.948, "c": 11.841}, "sites": [["Pt", "1a", 0, 0, 0], ["Pt", "2e", 0, 0.5, 0.5], ["Pt", "2g", 0, 0, 0.337], ["Pt", "4i", 0, 0.5, 0.1748], ["Ga", "2h", 0.5, 0.5, 0.3384], ["Sn", "1c", 0.5, 0.5, 0]], "relaxed_in": "r²SCAN", "starting_structure": "a calculated one from the Alexandria database"}, "ground_state": {"method": "r²SCAN", "program": "our DFT code", "energy_above_hull_meV_per_atom": 8, "magnetic_order": "none"}, "run_times": {"this_property": ["Our DFT code, r²SCAN single point with Bader charges (12 atoms, 486 k-points): 34 s on 4 vCPUs (Intel Xeon)."]}}